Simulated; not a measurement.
{"formula": "RbTl2CrCl6", "space_group": "P2_1/c", "property": "refractive index and optical absorption", "method": {"name": "r²SCAN+U+rVV10 by independent particles, moved to HSE06's gap, without excitons, local fields, phonons or spin–orbit coupling", "program": "dft", "known_error": "We have no test on magnets, and in our tests on 54 other crystals with direct gaps over 1.2 eV, it missed the refractive index measured below the gap by 3% on average."}, "notes": ["In a magnet one shift for all transitions is crude, and those within an ion's own shell, which colour many such crystals, are missing. If p, d or f levels of Tl form a band edge, spin–orbit coupling mixes them, which can brighten a weak or forbidden transition, though not one that parity forbids, and can shrink the spread between polarisations.", "The onsets share the error of HSE06's gap. In our tests on 44 magnetic insulators of 3d metals, HSE06 missed the measured gap, mostly an edge of absorption, by 0.7 eV on average, and was usually too wide.", "The remaining notes are on the crystal's structure and ground state.", "In our tests on five chlorides and bromides, the gap in r²SCAN with a U was up to 1.5 eV too narrow.", "r²SCAN+U+rVV10 can choose the wrong magnetic order, or give one to a crystal that really has none."], "caution": "The crystal's structure or ground state is in some doubt; see the notes after the results.", "structure": {"cell": {"a": 6.808, "b": 8.094, "c": 11.956, "beta": 120.47}, "sites": [["Rb", "2a", 0, 0, 0], ["Tl", "4e", 0.2042, 0.0745, 0.745], ["Cr", "2d", 0.5, 0, 0.5], ["Cl", "4e", 0.1771, 0.1466, 0.4713], ["Cl", "4e", 0.2862, 0.7479, 0.9274], ["Cl", "4e", 0.4026, 0.0644, 0.2854]], "relaxed_in": "r²SCAN+U+rVV10 (U = 1 eV on Cr)", "starting_structure": "a calculated one from the Alexandria database"}, "values": {"refractive_index_at_long_wavelengths": 1.91, "electronic_permittivity": 3.64, "refractive_index_at_589_nm": 1.97, "refractive_index_at_589_nm_by_polarisation": {"at 8° from c": 1.95, "nearly perpendicular to the bc plane": 1.96, "along b": 1.98}, "birefringence_at_long_wavelengths": 0.021, "birefringence_at_589_nm": 0.029, "abbe_number": 21, "onset_of_direct_absorption_at_1_per_μm_eV": 3.44, "onset_above_band_gap_eV": 0.15, "onset_of_direct_absorption_at_10_per_μm_eV": 4.68, "direct_absorption_at_589_nm_per_μm": 0, "efficiency_of_an_ideal_solar_cell_0.5_μm_thick_by_direct_absorption_percent": 1.5}, "ground_state": {"method": "r²SCAN+U+rVV10", "program": "dft", "energy_above_hull_meV_per_atom": 37, "magnetic_order": "ferromagnetic", "kind_of_order_is_decided_in_this_method": false}, "notes_on_the_results": {"notes": ["Every transition is moved up by 0.95 eV, which makes the least direct gap 3.36 eV, as in HSE06. The band gap in HSE06 is 3.29 eV, and without phonons nothing is absorbed between the two.", "The transition across r²SCAN+U+rVV10's least direct gap, at Γ, is forbidden or nearly so: its Kane energy 2|p|²/m is under 0.01 eV. The first transition at that point whose mean Kane energy is 1 eV or more lies 1.15 eV higher.", "Some polarisation reaches 1 per μm at 3.41 eV, and at 3.56 eV all of them do, a spread of 0.16 eV. The first polarisation lies along b and the last at 3° from a, 90° apart.", "Up to 10 eV, the mean ε₂, smoothed by 0.1 eV, has peaks of 0.60 at 3.7 eV, 1.8 at 5.1 eV, 6.2 at 6.4 eV and 5.5 at 7.4 eV.", "The remaining notes are on the crystal's structure and ground state.", "The magnetic order is undecided, since the lowest states are too close to rank with confidence.", "The gap depends on the order: in r²SCAN+U+rVV10 and on the same k-points, another state, with opposed spins and no net moment, has a gap that is 0.11 eV wider."]}, "run_times": {"this_property": ["HSE06 single point with band energies (20 atoms, 12 k-points, bands at 7 k-points, spin-polarised): 71 s on 16 vCPUs (Intel Xeon).", "r²SCAN+U+rVV10 single point with independent-particle optics (20 atoms, 72 k-points, 36-point k-mesh for the optics, 205 bands, k·p interpolation between the k-points, spin-polarised): 73 s on 16 vCPUs (Intel Xeon).", "r²SCAN+U+rVV10 single point with independent-particle optics (20 atoms, 72 k-points, 1 k-point for the optics, 47 empty bands, spin-polarised): 83 s on 16 vCPUs (Intel Xeon).", "Together these used 61 vCPU-minutes."]}}